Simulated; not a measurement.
{"material": "Pm-3m NdZn(110) on Pm-3m TbMg(110)", "family": "joints between two conductors", "design": {"substrate": "TbMg", "film": "NdZn", "fit": 1}, "method": "One abrupt interface between two stoichiometric slabs in vacuum, at 0 K, with the film strained to the substrate. Indices are on the axes of each space group's standard setting. Each crystal was relaxed beforehand in r²SCAN+rVV10 in VASP. The learned potential PET-MAD ranked its faces and endings, and with D3 chose the arrangement, and but for magnetic metals and some other magnets set the film's thinning and inner displacements and each slab's far face, which DFT holds as they are. r²SCAN+rVV10 in our DFT code (PAW, 480 eV, dipole correction) relaxed up to 6 Å on each side of the interface, and the same atoms of each slab alone, for up to three pairs of endings. The values are those of the pair with the highest work of separation less the cost of its two cuts, which is the potential's less what the bare slabs gain in DFT.", "check_against_measurements": {"summary": "The works were compared with published values for 30 pairs. The 6 pairs of solid elements, whose values rest on estimated surface energies, were 0.27 J/m² off (root mean square), but the 24 of a metal on a carbide, nitride or boride, mostly measured as liquid drops and then raised by 28% (the median by which the solid metals' calculated surface energies exceed their liquids' measured surface tensions), were 1.3 J/m² too high on average, and their differences hardly beat predicting none (1.15 against 1.26 J/m²). The work functions of 41 faces, nearly all of elements, were 0.31 eV off, and 0.11 eV too low on average. Works between other compounds, and the distance, are unchecked. About a fifth of the library was added after this comparison: most of its magnets, ordered alloys and semimetals, every crystal of over 24 atoms, and those with Pr, Nd or a noble gas.", "properties": {"work of separation": {"bar": "missed, with an error in a change of 1.18 J/m², against a bar of 0.45 and 1.44 for predicting no change", "least_change_taken_as_resolved": "1.45 J/m²"}, "contact potential": {"bar": "missed, with an error in a change of 0.41 eV, against a bar of 0.30 and 0.82 for predicting no change", "least_change_taken_as_resolved": "0.45 eV"}}}, "known_limit": "Where our DFT code holds a lanthanide's 4f shell in the core, it uses pslibrary's PAW files with an added f projector. That projector was set by agreement with VASP, so a repeat in VASP isn't wholly independent.", "warnings": ["The 4f electrons of Nd and Tb are held in the core, as for a trivalent atom, by pslibrary's PAW files with an added f projector that was set by agreement with VASP.", "Nothing tests how far the two crystals would react in time, or whether this interface could be grown. Other faces, endings or oxygen contents can give very different values."], "substrate": {"formula": "TbMg", "space_group": "Pm-3m", "lattice_lengths_A": [3.788, 3.788, 3.788], "face": "(110)", "cells_in_the_ending": 1, "outer_planes_before_relaxing": "TbMg, TbMg at 2.7 Å", "on_the_relaxed_bare_face": "each element's outermost atom lies at a depth of 0.0 Å for Mg and 0.2 Å for Tb", "bare_work_function_eV": 3.68}, "film": {"formula": "NdZn", "space_group": "Pm-3m", "lattice_lengths_A": [3.652, 3.652, 3.652], "face": "(110)", "cells_in_the_ending": 1, "outer_planes_before_relaxing": "NdZn, NdZn at 2.6 Å", "on_the_relaxed_bare_face": "each element's outermost atom lies at a depth of 0.0 Å for Nd and 0.1 Å for Zn", "note": "The lattice lengths are the unstrained crystal's, and the bare levels the strained film's.", "bare_work_function_eV": 3.31}, "fit": "2 cells of NdZn(110) on 2 of TbMg(110), with [1-1-1] along [1-11], in 40.6 Å² and 40 atoms; the film is strained by +3.7% and +3.7% in the plane and −3.6% along its normal", "values": {"work_of_separation_J_per_m2": 2.21, "shortest_distance_across_A": 3.02, "contact_potential_eV": -0.37}, "standard_errors": {}, "definitions": {"work_of_separation_J_per_m2": "The energy to part the interface into two relaxed slabs, with the film still strained.", "shortest_distance_across_A": "The shortest distance between an atom of the substrate and one of the film.", "contact_potential_eV": "The film's work function less the substrate's, on the bare faces that join."}, "search": ["the learned potential PET-MAD, with D3's dispersion, relaxed 32 placings, and has a work of separation of 2.14 J/m² for this one", "TbMg ends, before relaxing and in one cell of its face, in TbMg, TbMg at 2.7 Å", "NdZn ends, before relaxing and in one cell of its face, in NdZn, NdZn at 2.6 Å", "the potential has no spin, and was given Y in place of Tb and La in place of Nd"], "other_endings": [], "bonding": "shortest distance across 3.02 Å (Zn–Tb, the film's atom first); contacts within 1.17 times their covalent radii and 0.7 Å of both atoms' shortest: Zn–Tb 9.9 per nm² at 3.02 Å, Nd–Mg 9.9 per nm² at 3.35 Å", "structure": {"cell_A": [[3.788, 5.358, 0.0], [-3.788, 5.358, 0.0], [0.0, 0.0, 38.4]], "symbols": "Tb Mg Tb Mg Tb Mg Tb Mg Tb Mg Tb Mg Tb Mg Tb Mg Tb Mg Tb Mg Nd Zn Nd Zn Nd Zn Nd Zn Nd Zn Nd Zn Nd Zn Nd Zn Nd Zn Nd Zn", "substrate_atoms": 20, "positions_from_the_learned_potential_A": [[-0.0, 10.7, 7.53], [-1.9, 8.03, 7.37], [-0.0, 2.68, 10.04], [-1.89, 5.36, 10.13], [0.0, 0.0, 12.76], [1.89, 2.68, 12.76], [0.0, 2.68, 15.43], [-1.89, 5.36, 15.46], [-0.0, 0.01, 18.16], [1.89, 2.69, 18.07], [-0.0, 5.35, 7.53], [1.89, 8.03, 7.37], [-0.0, 8.04, 10.04], [1.89, 5.36, 10.13], [0.0, 5.36, 12.76], [1.89, 8.04, 12.76], [-0.0, 8.04, 15.43], [1.9, 5.36, 15.46], [-0.0, 5.37, 18.16], [-1.89, 2.7, 18.07], [0.0, 8.07, 31.03], [1.9, 5.39, 30.93], [0.0, 0.05, 28.4], [1.9, 2.73, 28.56], [0.0, 8.08, 25.87], [1.9, 5.41, 25.87], [0.0, 0.05, 23.25], [1.9, 2.74, 23.38], [0.0, 8.03, 20.87], [1.9, 5.33, 20.5], [0.0, 2.71, 31.03], [-1.89, 5.39, 30.93], [0.0, 5.4, 28.4], [-1.89, 2.73, 28.56], [0.0, 2.73, 25.87], [-1.89, 5.41, 25.87], [0.0, 5.41, 23.24], [-1.89, 2.74, 23.38], [-0.0, 2.68, 20.87], [-1.89, 5.34, 20.49]], "relaxed_positions_A": [[-0.0, 10.7, 7.53], [-1.9, 8.03, 7.37], [-0.0, 2.68, 10.04], [-1.89, 5.36, 10.13], [0.0, 0.0, 12.76], [1.89, 2.68, 12.76], [0.0, 2.68, 15.43], [-1.89, 5.36, 15.49], [0.0, 0.02, 18.21], [1.9, 2.7, 18.05], [-0.0, 5.35, 7.53], [1.89, 8.03, 7.37], [-0.0, 8.04, 10.04], [1.89, 5.36, 10.13], [0.0, 5.36, 12.76], [1.89, 8.04, 12.76], [0.0, 8.04, 15.43], [1.9, 5.36, 15.49], [0.0, 5.37, 18.21], [-1.89, 2.7, 18.05], [-0.0, 8.03, 30.92], [1.9, 5.35, 30.82], [0.0, 0.0, 28.29], [1.9, 2.69, 28.44], [0.0, 8.04, 25.75], [1.9, 5.36, 25.75], [0.0, 0.02, 23.21], [1.9, 2.71, 23.28], [0.0, 8.05, 20.81], [1.9, 5.37, 20.56], [-0.0, 2.67, 30.92], [-1.89, 5.35, 30.82], [0.0, 5.36, 28.29], [-1.89, 2.69, 28.44], [0.0, 2.68, 25.75], [-1.89, 5.36, 25.75], [0.0, 5.38, 23.21], [-1.89, 2.71, 23.28], [0.0, 2.69, 20.81], [-1.89, 5.37, 20.56]], "largest_force_eV_per_A": 0.012}, "run_times": ["structure search with the learned potential PET-MAD and D3 (40 atoms): 104 s on 16 vCPUs (AMD EPYC).", "r²SCAN+rVV10 relaxation of a slab in our DFT code, 3 runs (20 to 40 atoms): 33 to 88 s each on 16 vCPUs (AMD EPYC, Intel Xeon).", "r²SCAN+rVV10 single point of a slab in our DFT code, 3 runs (20 to 40 atoms): 18 to 102 s each on 16 vCPUs (AMD EPYC, Intel Xeon)."]}